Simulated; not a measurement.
{"formula": "RbRhF4", "space_group": "I4/mcm", "property": "effective masses", "method": {"name": "r²SCAN without spin–orbit coupling or phonons, as the bare bands' conductivity masses, averaged over each edge's carriers at 300 K", "program": "The DFT code and BoltzTraP2 26.3.1"}, "notes": ["A carrier's mass is the harmonic mean over directions.", "The distance to the next band is the least at one k-point, among the states within 0.1 eV of the edge.", "Values are capped at 50 mₑ. A heavier mass is only rough, and the interpolation's noise can make it far too light.", "Coordinates of k are in the reciprocal axes of the conventional cell."], "caution": "Some of these results are doubtful; see the notes after them.", "values": {"electron_mass_mₑ": 3.4, "electron_masses_by_direction_mₑ": {"in the ab plane": 2.3, "along c": "over 50"}, "electron_density_of_states_mass_mₑ": 6.4, "effective_density_of_conduction_states_at_300_K_per_cm3": 4e+20, "conduction_bottom_at": "zone-boundary point k = (0, 0, 1)", "distance_to_the_next_conduction_band_eV": 0.81, "hole_mass_mₑ": 4.6, "hole_masses_by_direction_mₑ": {"in the ab plane": 3.2, "along c": 40}, "hole_density_of_states_mass_mₑ": 19, "effective_density_of_valence_states_at_300_K_per_cm3": 2e+21, "valence_top_at": "Γ", "distance_to_the_next_valence_band_eV": 0.0}, "structure": {"cell": {"a": 5.333, "c": 13.088}, "sites": [["Rb", "4b", 0, 0.5, 0.25], ["Rh", "4c", 0, 0, 0], ["F", "8f", 0, 0, 0.1502], ["F", "8h", 0.1667, 0.6667, 0]], "relaxed_in": "r²SCAN", "starting_structure": "a calculated one, made by putting other elements into a structure from the Materials Project or the Crystallography Open Database and relaxing it with the learned potential PET-OMat"}, "ground_state": {"method": "r²SCAN", "program": "dft", "energy_above_hull_meV_per_atom": 14, "magnetic_order": "none"}, "notes_on_the_results": {"notes": ["The conduction band comes within 0.02 eV of its bottom at Γ too.", "Electrons, whose edge lies at the zone-boundary point k = (0, 0, 1): 2.26 mₑ in the ab plane and over 190 along c, with a harmonic mean of 3.36. Their band comes within 0.02 eV of that edge at Γ, where the gap counts as direct. Their density-of-states mass, with all bands and valleys, is 6.37 mₑ. At the edge's own wavevector, the next band lies 1.16 eV higher. Among the states within 0.1 eV of the edge, that vertical distance falls to about 0.81 eV.", "Two bands meet at the valence top, to within 5 meV.", "The gap of these bands, 1.04 eV, is well under HSE06's with spin–orbit coupling, 2.69, but HSE06 can overstate the gaps of such compounds, so either may be the nearer.", "The remaining notes are on the crystal's structure and ground state.", "Another structure of this formula, one from Alexandria in space group C2/c, lies 13 meV per atom below the crystal.", "In our tests on compounds of Rh, Ir, Pd, Pt or Au with oxygen or a halogen, so narrow a gap in r²SCAN was typically 45 to 65% narrower than HSE06's, which may itself be too wide."], "on_the_method": {"known_error": "We have no test on bands as narrow as its electrons' and holes', whose masses depend strongly on the functional, and whose real carriers often hop as small polarons."}}, "run_times": {"this_property": ["r²SCAN single point with band energies, 3 runs (12 atoms, 75 k-points): from 9 s (bands at 1 k-point) to 16 s (bands at 64 k-points) on 4 vCPUs (Intel Xeon), summing to 36 s.", "r²SCAN single point with band energies, 4 runs (12 atoms, 75 k-points): from 6 s (bands at 192 k-points) to 17 s (bands at 320 k-points) on 16 vCPUs, summing to 46 s.", "BoltzTraP2, band interpolation and Boltzmann transport (12 atoms, 6 bands, 529 irreducible k-points): 15 s on 4 vCPUs (AMD EPYC).", "Together these used 16 vCPU-minutes."]}}